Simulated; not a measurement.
{"formula": "Ti6Ga3Al", "space_group": "P2_1/m", "property": "relaxed structure and formation energy", "method": {"name": "r²SCAN", "program": "dft", "known_error": "On alloys and other crystals with few anions or none in our tests, it missed measured formation enthalpies by 0.05 eV per atom and volumes by 1.5% on average. Its competing phases and elements may have used any of our builds. Put on one zero, their energies agreed within 0.13 meV per atom in nine of ten, but about one magnetic run in fifty ended in another state."}, "notes": ["A learned potential took the relaxation's first steps, and DFT finished it. No distortion of lower symmetry was looked for, except any that an order of spins or orbitals brings, so the crystal may be unstable against one.", "The hull is built from a list of measured and predicted phases of these elements, in the same method. Most of those were relaxed by a learned potential and then loosely by DFT, which in a few left the potential's cell as it was.", "In our tests the cohesive energies of 22 transition metals missed by 0.4 eV per atom on average, and a compound carries its elements' errors in proportion.", "The states at the Fermi level are averaged over about 0.1 eV.", "A label such as Ti1 counts that element's sites, in the structure's order.", "The formation energy is relative to ω-Ti (lower in r²SCAN than its usual form), α-Ga and fcc Al.", "Our list of phases has no other structure of this formula, so none was compared.", "r²SCAN can give a metal moments that are too large, or that the real one lacks, and can choose the wrong order."], "structure": {"cell": {"a": 7.746, "b": 4.527, "c": 9.606, "beta": 107.55}, "sites": [["Ti", "2e", 0.0396, 0.25, 0.4173], ["Ti", "2e", 0.2474, 0.25, 0.0059], ["Ti", "2e", 0.3536, 0.25, 0.2974], ["Ti", "2e", 0.417, 0.25, 0.6004], ["Ti", "2e", 0.6587, 0.25, 0.2108], ["Ti", "2e", 0.8565, 0.25, 0.8216], ["Ga", "2e", 0.1386, 0.25, 0.7116], ["Ga", "2e", 0.7262, 0.25, 0.5276], ["Ga", "2e", 0.962, 0.25, 0.1207], ["Al", "2e", 0.548, 0.25, 0.8933]], "relaxed_in": "r²SCAN", "before_relaxation": {"source": "a calculated one from the Alexandria database", "space_group": "P2_1/m", "cell": {"a": 7.738, "b": 4.556, "c": 9.64, "beta": 107.8}, "sites": [["Ti", "2e", 0.0438, 0.25, 0.412], ["Ti", "2e", 0.2504, 0.25, 0.0068], ["Ti", "2e", 0.3532, 0.25, 0.2963], ["Ti", "2e", 0.4164, 0.25, 0.5998], ["Ti", "2e", 0.657, 0.25, 0.2111], ["Ti", "2e", 0.8569, 0.25, 0.82], ["Ga", "2e", 0.1385, 0.25, 0.7097], ["Ga", "2e", 0.7265, 0.25, 0.5268], ["Ga", "2e", 0.961, 0.25, 0.1182], ["Al", "2e", 0.5488, 0.25, 0.8911]]}}, "values": {"formation_energy_eV_per_atom": -0.41, "energy_above_hull_meV_per_atom": 85, "cohesive_energy_eV_per_atom": 4.43, "band_gap_eV": 0.0, "states_at_fermi_level_per_eV_per_atom": 0.49, "unenhanced_sommerfeld_coefficient_mJ_per_K2_per_mol_of_atoms": 1.15, "density_g_per_cm3": 5.41, "volume_Å3_per_atom": 16.06, "magnetic_order": "ferrimagnetic", "kind_of_order_is_decided_in_this_method": true, "net_moment_μB_per_formula_unit": 0.15, "dimensions_of_bonding": 3, "is_polar": false, "nearest_neighbours_Å": {"Ti–Ga": 2.63, "Ti–Ti": 2.67, "Ti–Al": 2.68}, "neighbours": {"Ti1": "7 Ga at 2.70 to 2.93 Å and 7 Ti (5 at 2.92 to 3.02 and 2 at 3.49 Å)", "Ti2": "7 Ti (1 at 2.67 and 6 at 3.01 to 3.30 Å), 4 Ga (1 at 2.69, 1 at 2.75 and 2 at 2.84 Å) and 3 Al (2 at 2.77 and 1 at 2.85 Å)", "Ti3": "8 Ti at 2.67 to 2.99 Å, 4 Ga (2 at 2.99, 1 at 3.00 and 1 at 3.06 Å) and 2 Al at 3.15 Å", "Ti4": "4 Ga (2 at 2.65, 1 at 2.68 and 1 at 2.69 Å), 1 Al at 2.69 Å and 9 Ti at 2.80 to 3.46 Å", "Ti5": "4 Ga (2 at 2.73, 1 at 2.74 and 1 at 2.93 Å), 7 Ti at 2.73 to 3.30 Å and 3 Al (2 at 2.78 and 1 at 2.91 Å)", "Ti6": "5 Ga (2 at 2.63, 2 at 2.70 and 1 at 2.74 Å), 1 Al at 2.68 Å and 8 Ti (5 at 2.82 to 3.05 and 3 at 3.43 to 3.49 Å)", "Ga1": "8 Ti at 2.68 to 2.74 Å, 3 Ga (2 at 3.01 and 1 at 3.15 Å) and 1 Al at 3.13 Å", "Ga2": "11 Ti at 2.65 to 3.06 Å and 1 Ga at 3.15 Å", "Ga3": "9 Ti at 2.63 to 3.00 Å and 2 Ga at 3.01 Å", "Al": "10 Ti at 2.68 to 3.15 Å, 2 Ga at 3.13 and 3.29 Å and 2 Al at 3.29 Å"}, "lowest_mixture_of_other_formulas": [{"formula": "Ti5Ga3", "space_group": "I4/mcm", "share_of_atoms": 0.8, "formation_energy_eV_per_atom": -0.507, "structure_is_from": "the Materials Project"}, {"formula": "TiAl", "space_group": "P4/mmm", "share_of_atoms": 0.2, "formation_energy_eV_per_atom": -0.444, "structure_is_from": "the Materials Project"}], "energy_above_that_mixture_meV_per_atom": 85}, "run_times": {"relaxation_and_ground_state": ["The learned potential PET-MAD, first guess at the structure, which DFT may not use (20 atoms): 14 s on 4 vCPUs (AMD EPYC).", "r²SCAN single point (20 atoms, 32 k-points, spin-polarised): 3.1 min on 4 vCPUs (Intel Xeon).", "r²SCAN single point, 3 runs (spin-polarised, light settings): from 63 s (20 atoms, 96 k-points) to 7.1 min (40 atoms, 48 k-points) on 16 vCPUs, summing to 13 min.", "r²SCAN single point (40 atoms, 60 k-points, spin-polarised, light settings): 7.1 min on 32 vCPUs (Intel Xeon).", "r²SCAN relaxation, 3 runs (spin-polarised): from 33 s (20 atoms, 120 k-points, 6 steps) to 2.1 min (20 atoms, 120 k-points, 7 steps) on 16 vCPUs, summing to 3.9 min.", "r²SCAN single point, 23 runs: from 14 s (20 atoms, 96 k-points, light settings) to 3.5 min (40 atoms, 140 k-points, spin-polarised) on 16 vCPUs, summing to 28 min.", "r²SCAN single point, with its SCF unconverged (40 atoms, 60 k-points, spin-polarised, light settings): 16 min on 16 vCPUs (AMD EPYC).", "r²SCAN single point with band energies (20 atoms, 280 k-points, bands at 213 k-points, spin-polarised): 3.0 min on 16 vCPUs (Intel Xeon).", "Together these used 21 vCPU-hours."]}}